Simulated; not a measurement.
{"formula": "Ca2MgIn2", "space_group": "P4/mbm", "property": "relaxed structure and formation energy", "method": {"name": "r²SCAN", "program": "dft", "known_error": "On alloys and other crystals with few anions or none in our tests, it missed measured formation enthalpies by 0.05 eV per atom and volumes by 1.5% on average. Its competing phases and elements may have used any of our builds. Put on one zero, their energies agreed within 0.13 meV per atom in nine of ten, but about one magnetic run in fifty ended in another state."}, "notes": ["A learned potential took the relaxation's first steps, and DFT finished it. No distortion of lower symmetry was looked for, except any that an order of spins or orbitals brings, so the crystal may be unstable against one.", "The hull is built from a list of measured and predicted phases of these elements, in the same method. Most of those were relaxed by a learned potential and then loosely by DFT, which in a few left the potential's cell as it was.", "The states at the Fermi level are averaged over about 0.1 eV.", "The formation energy is relative to fcc Ca, hcp Mg and tetragonal In.", "Our list of phases has no other structure of this formula, so none was compared."], "structure": {"cell": {"a": 7.749, "c": 4.878}, "sites": [["Ca", "4g", 0.1678, 0.6678, 0], ["Mg", "2b", 0, 0, 0.5], ["In", "4h", 0.3659, 0.8659, 0.5]], "relaxed_in": "r²SCAN", "before_relaxation": {"source": "a calculated one from the Alexandria database", "space_group": "P4/mbm", "cell": {"a": 7.938, "c": 4.68}, "sites": [["Ca", "4g", 0.1676, 0.6676, 0], ["Mg", "2b", 0, 0, 0.5], ["In", "4h", 0.3657, 0.8657, 0.5]]}}, "values": {"formation_energy_eV_per_atom": -0.419, "energy_above_hull_meV_per_atom": 66, "cohesive_energy_eV_per_atom": 2.55, "band_gap_eV": 0.0, "states_at_fermi_level_per_eV_per_atom": 0.55, "unenhanced_sommerfeld_coefficient_mJ_per_K2_per_mol_of_atoms": 1.29, "density_g_per_cm3": 3.79, "volume_Å3_per_atom": 29.29, "magnetic_order": "none", "dimensions_of_bonding": 3, "is_polar": false, "nearest_neighbours_Å": {"In–In": 2.94, "Mg–In": 3.02, "Ca–In": 3.27}, "neighbours": {"Ca": "6 In (2 at 3.27 and 4 at 3.39 Å), 5 Ca (1 at 3.68 and 4 at 4.08 Å) and 4 Mg at 3.78 Å", "Mg": "4 In at 3.02 Å and 8 Ca at 3.78 Å [cuboctahedron]", "In": "1 In at 2.94 Å, 2 Mg at 3.02 Å and 6 Ca (2 at 3.27 and 4 at 3.39 Å)"}, "lowest_mixture_of_other_formulas": [{"formula": "CaMgIn", "space_group": "P-62m", "share_of_atoms": 0.6, "formation_energy_eV_per_atom": -0.419, "structure_is_from": "OQMD"}, {"formula": "CaIn", "space_group": "I4/mmm", "share_of_atoms": 0.4, "formation_energy_eV_per_atom": -0.586, "structure_is_from": "the Materials Project"}], "energy_above_that_mixture_meV_per_atom": 66}, "notes_on_the_results": {"notes": ["No lower state came from starting with parallel or opposed spins. The relaxation ended with a net 0.23 μB in its cell of 10 atoms, which counts as only a trace, so the final run had no spin."]}, "run_times": {"relaxation_and_ground_state": ["The learned potential PET-MAD, first guess at the structure, which DFT may not use (10 atoms): 26 s on 4 vCPUs (Intel Xeon).", "r²SCAN single point, 7 runs (10 atoms): from 10 s (128 k-points, light settings) to 2.3 min (128 k-points, spin-polarised, light settings) on 4 vCPUs (Intel Xeon), summing to 4.6 min.", "r²SCAN single point, 3 runs (20 atoms, 64 k-points, spin-polarised, light settings): 21 to 36 s each on 16 vCPUs (Intel Xeon), summing to 89 s.", "r²SCAN relaxation, 2 runs (10 atoms): 27 s (300 k-points, 8 steps) and 48 s (128 k-points, spin-polarised, 9 steps) on 16 vCPUs (Intel Xeon).", "r²SCAN single point with band energies (10 atoms, 144 k-points, bands at 98 k-points): 21 s on 16 vCPUs (Intel Xeon).", "Together these used 70 vCPU-minutes."]}}